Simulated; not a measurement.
{"formula": "Ti2CuZn", "space_group": "P4/mmm", "property": "magnetic ground state among collinear orders", "method": {"name": "r²SCAN", "program": "dft", "known_error": "On metals with no moment on V to Ni or in an f shell in our tests, it told rightly whether a magnet has a net moment or is an antiferromagnet in 4 of 7, gave moments to 7 of 18 that have no magnetic order, and made weak magnets' moments several times too large. Its competing phases and elements may have used any of our builds. Put on one zero, their energies agreed within 0.13 meV per atom in nine of ten, but about one magnetic run in fifty ended in another state."}, "notes": ["The moments are spins alone, and a site's is that within a sphere whose radius is about 0.4 of its atom's shortest bond.", "r²SCAN can give a metal moments that are too large, or that the real one lacks, and can choose the wrong order."], "caution": "Some of these results are doubtful; see the notes after them.", "structure": {"cell": {"a": 3.059, "c": 6.391}, "sites": [["Ti", "2g", 0, 0, 0.2362], ["Cu", "1c", 0.5, 0.5, 0], ["Zn", "1d", 0.5, 0.5, 0.5]], "relaxed_in": "r²SCAN", "starting_structure": "a calculated one from the Alexandria database"}, "values": {"magnetic_order": "antiferromagnetic", "kind_of_order_is_decided_in_this_method": false, "net_moment_μB_per_formula_unit": 0.0, "site_moments_μB": {"Ti": [0.67, -0.67], "Cu": [0.09, -0.09]}, "list_of_orders": [{"order": "parallel spins", "energy_meV_per_magnetic_atom": 0}, {"order": "the ground state's order (spins opposed in none of the Ti–Ti pairs at 3.05 Å, none at 3.07 Å and all at 3.36 Å)", "energy_meV_per_magnetic_atom": 0.3}, {"order": "spins opposed in none of the Ti–Ti pairs at 3.05 Å, all at 3.07 Å and all at 3.36 Å", "energy_meV_per_magnetic_atom": 15.4}, {"order": "spins opposed in half of the Ti–Ti pairs at 3.05 Å, none at 3.07 Å and none at 3.36 Å", "energy_meV_per_magnetic_atom": 21}, {"order": "spins opposed in all of the Ti–Ti pairs at 3.05 Å, none at 3.07 Å and none at 3.36 Å (0.4 μB on Ti)", "energy_meV_per_magnetic_atom": 56}]}, "ground_state": {"method": "r²SCAN", "program": "dft", "energy_above_hull_meV_per_atom": 50}, "notes_on_the_results": {"notes": ["By their coarse meshes of k-points, the list's energies can be several meV off.", "Started from a learned potential's guess instead, DFT relaxes the crystal into another form, with space group P4/mmm and 14.80 Å³ per atom, which is 11 meV per atom lower, and which the energy above the hull doesn't count. That form is antiferromagnetic, with moments of up to 0.69 μB within atomic spheres.", "The magnetic order is undecided, since the lowest states are too close to rank with confidence. One of them has a net moment of 1.7 μB per formula unit, and the values are for another. Spins are parallel out to 3.06 Å, and opposed in all of the Ti–Ti pairs at 3.37 Å and in none at 4.30 Å. The spins form (001) layers 3.0 to 3.4 Å apart, two up and two down.", "This is the lowest state found from 13 collinear starts. The list's distances and energies, per Ti, are from rougher runs with fewer k-points, on the structure relaxed from parallel spins. With the two compared states relaxed and with the full k-points, this state lies 2.7 meV per Ti below parallel spins. The list leaves out further states, from +27 up."]}}